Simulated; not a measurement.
{"material": "amorphous Ba₂Nb₂O₇ on GaN", "family": "amorphous insulators on GaN and silicon carbide", "design": {"channel": "GaN", "host": "Ba", "guest": "Nb", "share": 0.5, "nitrogen": 0}, "what": "one periodic stack of amorphous Ba₂Nb₂O₇ and GaN(0001), with two interfaces", "formula": "Ba18Ga120Nb18H18N120O72", "method": "Quenched from the melt with the learned potential PET-MAD, and partly relaxed in r²SCAN with the channel's inner planes held. The barriers use this stack's line-up, HSE06 edges for the channel, and dielectric-dependent PBE0 edges for the vibrating glass. The channel is two mirrored halves, whose backs are capped with hydrogen and face each other across a gap.", "check_against_measurements": {"summary": "Barriers for holes were compared with 18 photoemission values from three groups, mostly of simple oxides on GaN. A change of insulator within one group's values was 0.63 eV off, against 1.03 eV for predicting no change, but among the metal oxides alone it was hardly better than predicting no change. Barriers for electrons failed the same check (1.6 eV off, no better than no change), and oxynitrides, the interface's own dipole and the other properties are unchecked.", "properties": {"barrier for holes": {"bar": "missed, with an error in a change of 0.63 eV, where 0.5 was allowed and predicting no change gives 1.03", "least_change_taken_as_resolved": "0.65 eV"}}, "failed": {"barrier for electrons": "an error in a change of 1.63 eV, against a bar of 0.50 and 1.60 for predicting no change"}}, "known_limit": "Against 12 measured cases on GaN and SiC, ten of this method's conduction edges were within about 0.8 eV, as often high as low. MgO's was about 3 eV too low, and that of an oxide of Al and Ti 1.5 eV too high. So a change in the barrier for electrons between insulators was no better than predicting none.", "caveats": ["By our own rule, a cell is partly crystallised if its cations' strongest Bragg peak is over half a perfect crystal's. Glassy ones have 0.15 to 0.4 of it, and some lie between.", "The hybrid's gaps of these glasses can miss those of real films by about 2 eV either way. Silica's is 9.9 eV against a measured 8.9 (Afanas'ev and Stesmans, 2000), and MgO's barriers on GaN are 2.3 eV for holes and 0.1 for electrons, against a measured 1.2 and 2.8 (Supardan and colleagues, 2019)."], "quench_ps": 13.8, "partly_crystallised": false, "strongest_bragg_peak_of_the_cations": 0.232, "barriers_ev": {"electrons": 1.588, "holes": 1.251}, "r2scan_gap_at_one_k_point_ev": 2.17, "largest_force_left_ev_angstrom": 0.467, "structure_from_learned_potential": {"lattice_angstrom": [[9.567, 5.524, 0.0], [-9.567, 5.524, 0.0], [0.0, 0.0, 50.262]], "sites_fractional": [["Ga", 0.0011, 0.5057, 0.5605], ["Ga", 0.1662, 0.8358, 0.5565], ["Ga", 0.9974, 0.9985, 0.556], ["Ga", 0.1652, 0.3337, 0.5587], ["Ga", 0.3301, 0.6704, 0.5596], ["Ga", 0.3387, 0.1682, 0.5554], ["Ga", 0.4961, 0.4992, 0.5574], ["Ga", 0.6575, 0.8317, 0.5582], ["Ga", 0.5024, 0.0073, 0.5565], ["Ga", 0.6667, 0.338, 0.561], ["Ga", 0.8304, 0.6711, 0.5585], ["Ga", 0.833, 0.1645, 0.5635], ["N", 0.1652, 0.6665, 0.5453], ["N", 0.3337, 0.0007, 0.5441], ["N", 0.1672, 0.1681, 0.5451], ["N", 0.3301, 0.5027, 0.5465], ["N", 0.4943, 0.835, 0.5449], ["N", 0.5032, 0.3364, 0.5449], ["N", 0.6625, 0.6677, 0.5453], ["N", 0.8288, 0.9984, 0.5464], ["N", 0.6726, 0.175, 0.5469], ["N", 0.8338, 0.5041, 0.5471], ["N", 0.9966, 0.8321, 0.5447], ["N", 0.9983, 0.335, 0.5478], ["Ga", 0.1664, 0.6656, 0.5067], ["Ga", 0.3336, 0.9996, 0.5057], ["Ga", 0.1668, 0.1673, 0.5062], ["Ga", 0.3327, 0.5007, 0.507], ["Ga", 0.4988, 0.833, 0.5065], ["Ga", 0.5018, 0.3342, 0.5063], ["Ga", 0.6665, 0.6672, 0.5066], ["Ga", 0.8319, 0.0004, 0.5072], ["Ga", 0.669, 0.1691, 0.5076], ["Ga", 0.8336, 0.5003, 0.5076], ["Ga", 0.9991, 0.8325, 0.5061], ["Ga", 0.9989, 0.3333, 0.508], ["N", 0.0, 0.5, 0.4938], ["N", 0.1667, 0.8333, 0.4938], ["N", 0.0, 0.0, 0.4938], ["N", 0.1667, 0.3333, 0.4938], ["N", 0.3333, 0.6667, 0.4938], ["N", 0.3333, 0.1667, 0.4938], ["N", 0.5, 0.5, 0.4938], ["N", 0.6667, 0.8333, 0.4938], ["N", 0.5, 0.0, 0.4938], ["N", 0.6667, 0.3333, 0.4938], ["N", 0.8333, 0.6667, 0.4938], ["N", 0.8333, 0.1667, 0.4938], ["Ga", 0.0, 0.5, 0.4549], ["Ga", 0.1667, 0.8333, 0.4549], ["Ga", 0.0, 0.0, 0.4549], ["Ga", 0.1667, 0.3333, 0.4549], ["Ga", 0.3333, 0.6667, 0.4549], ["Ga", 0.3333, 0.1667, 0.4549], ["Ga", 0.5, 0.5, 0.4549], ["Ga", 0.6667, 0.8333, 0.4549], ["Ga", 0.5, 0.0, 0.4549], ["Ga", 0.6667, 0.3333, 0.4549], ["Ga", 0.8333, 0.6667, 0.4549], ["Ga", 0.8333, 0.1667, 0.4549], ["N", 0.1667, 0.6667, 0.4421], ["N", 0.3333, 1.0, 0.4421], ["N", 0.1667, 0.1667, 0.4421], ["N", 0.3333, 0.5, 0.4421], ["N", 0.5, 0.8333, 0.4421], ["N", 0.5, 0.3333, 0.4421], ["N", 0.6667, 0.6667, 0.4421], ["N", 0.8333, 1.0, 0.4421], ["N", 0.6667, 0.1667, 0.4421], ["N", 0.8333, 0.5, 0.4421], ["N", 0.0, 0.8333, 0.4421], ["N", 1.0, 0.3333, 0.4421], ["Ga", 0.1667, 0.6667, 0.4032], ["Ga", 0.3333, 1.0, 0.4032], ["Ga", 0.1667, 0.1667, 0.4032], ["Ga", 0.3333, 0.5, 0.4032], ["Ga", 0.5, 0.8333, 0.4032], ["Ga", 0.5, 0.3333, 0.4032], ["Ga", 0.6667, 0.6667, 0.4032], ["Ga", 0.8333, 1.0, 0.4032], ["Ga", 0.6667, 0.1667, 0.4032], ["Ga", 0.8333, 0.5, 0.4032], ["Ga", 0.0, 0.8333, 0.4032], ["Ga", 1.0, 0.3333, 0.4032], ["N", 0.0, 0.5, 0.3905], ["N", 0.1667, 0.8333, 0.3905], ["N", 0.0, 0.0, 0.3905], ["N", 0.1667, 0.3333, 0.3905], ["N", 0.3333, 0.6667, 0.3905], ["N", 0.3333, 0.1667, 0.3905], ["N", 0.5, 0.5, 0.3905], ["N", 0.6667, 0.8333, 0.3905], ["N", 0.5, 0.0, 0.3905], ["N", 0.6667, 0.3333, 0.3905], ["N", 0.8333, 0.6667, 0.3905], ["N", 0.8333, 0.1667, 0.3905], ["Ga", 0.0, 0.5, 0.3515], ["Ga", 0.1667, 0.8333, 0.3515], ["Ga", 0.0, 0.0, 0.3515], ["Ga", 0.1667, 0.3333, 0.3515], ["Ga", 0.3333, 0.6667, 0.3515], ["Ga", 0.3333, 0.1667, 0.3515], ["Ga", 0.5, 0.5, 0.3515], ["Ga", 0.6667, 0.8333, 0.3515], ["Ga", 0.5, 0.0, 0.3515], ["Ga", 0.6667, 0.3333, 0.3515], ["Ga", 0.8333, 0.6667, 0.3515], ["Ga", 0.8333, 0.1667, 0.3515], ["N", 0.1667, 0.6667, 0.3388], ["N", 0.3333, 1.0, 0.3388], ["N", 0.1667, 0.1667, 0.3388], ["N", 0.3333, 0.5, 0.3388], ["N", 0.5, 0.8333, 0.3388], ["N", 0.5, 0.3333, 0.3388], ["N", 0.6667, 0.6667, 0.3388], ["N", 0.8333, 1.0, 0.3388], ["N", 0.6667, 0.1667, 0.3388], ["N", 0.8333, 0.5, 0.3388], ["N", 0.0, 0.8333, 0.3388], ["N", 1.0, 0.3333, 0.3388], ["H", 0.3333, 1.0, 0.3185], ["H", 0.1667, 0.1667, 0.3185], ["H", 0.3333, 0.5, 0.3185], ["H", 0.5, 0.8333, 0.3185], ["H", 0.6667, 0.6667, 0.3185], ["H", 0.6667, 0.1667, 0.3185], ["H", 0.8333, 0.5, 0.3185], ["H", 0.0, 0.8333, 0.3185], ["H", 1.0, 0.3333, 0.3185], ["Ga", 0.0052, 0.5114, 0.9961], ["Ga", 0.15, 0.8219, 0.0024], ["Ga", 0.9954, 0.0024, 0.0001], ["Ga", 0.1676, 0.3361, 0.0069], ["Ga", 0.34, 0.6733, 0.9995], ["Ga", 0.3233, 0.1521, 0.998], ["Ga", 0.4926, 0.4878, 0.9947], ["Ga", 0.6697, 0.8323, 0.9995], ["Ga", 0.4984, 0.9983, 0.0003], ["Ga", 0.6687, 0.3365, 0.0003], ["Ga", 0.853, 0.6723, 0.0007], ["Ga", 0.8322, 0.1669, 0.0005], ["N", 0.1713, 0.6643, 0.0126], ["N", 0.3274, 0.9892, 0.0128], ["N", 0.1651, 0.1673, 0.0126], ["N", 0.3371, 0.5039, 0.0121], ["N", 0.5049, 0.8344, 0.0132], ["N", 0.494, 0.3245, 0.0111], ["N", 0.6692, 0.6595, 0.0088], ["N", 0.8301, 0.0003, 0.0136], ["N", 0.6653, 0.1677, 0.0122], ["N", 0.8363, 0.498, 0.0132], ["N", 0.9995, 0.8456, 0.0158], ["N", 0.9999, 0.3377, 0.0121], ["Ga", 0.167, 0.6653, 0.0514], ["Ga", 0.3329, 0.9987, 0.0515], ["Ga", 0.1665, 0.1645, 0.0521], ["Ga", 0.3365, 0.5028, 0.0518], ["Ga", 0.501, 0.8339, 0.0516], ["Ga", 0.4989, 0.3323, 0.0504], ["Ga", 0.6669, 0.6651, 0.05], ["Ga", 0.8329, 0.9996, 0.0518], ["Ga", 0.6663, 0.1669, 0.0514], ["Ga", 0.8342, 0.4996, 0.0516], ["Ga", 0.9998, 0.8349, 0.0532], ["Ga", 0.9981, 0.3344, 0.0517], ["N", 0.0, 0.5, 0.0644], ["N", 0.1667, 0.8333, 0.0644], ["N", 0.0, 0.0, 0.0644], ["N", 0.1667, 0.3333, 0.0644], ["N", 0.3333, 0.6667, 0.0644], ["N", 0.3333, 0.1667, 0.0644], ["N", 0.5, 0.5, 0.0644], ["N", 0.6667, 0.8333, 0.0644], ["N", 0.5, 0.0, 0.0644], ["N", 0.6667, 0.3333, 0.0644], ["N", 0.8333, 0.6667, 0.0644], ["N", 0.8333, 0.1667, 0.0644], ["Ga", 0.0, 0.5, 0.1033], ["Ga", 0.1667, 0.8333, 0.1033], ["Ga", 0.0, 0.0, 0.1033], ["Ga", 0.1667, 0.3333, 0.1033], ["Ga", 0.3333, 0.6667, 0.1033], ["Ga", 0.3333, 0.1667, 0.1033], ["Ga", 0.5, 0.5, 0.1033], ["Ga", 0.6667, 0.8333, 0.1033], ["Ga", 0.5, 0.0, 0.1033], ["Ga", 0.6667, 0.3333, 0.1033], ["Ga", 0.8333, 0.6667, 0.1033], ["Ga", 0.8333, 0.1667, 0.1033], ["N", 0.1667, 0.6667, 0.1161], ["N", 0.3333, 1.0, 0.1161], ["N", 0.1667, 0.1667, 0.1161], ["N", 0.3333, 0.5, 0.1161], ["N", 0.5, 0.8333, 0.1161], ["N", 0.5, 0.3333, 0.1161], ["N", 0.6667, 0.6667, 0.1161], ["N", 0.8333, 1.0, 0.1161], ["N", 0.6667, 0.1667, 0.1161], ["N", 0.8333, 0.5, 0.1161], ["N", 0.0, 0.8333, 0.1161], ["N", 1.0, 0.3333, 0.1161], ["Ga", 0.1667, 0.6667, 0.155], ["Ga", 0.3333, 1.0, 0.155], ["Ga", 0.1667, 0.1667, 0.155], ["Ga", 0.3333, 0.5, 0.155], ["Ga", 0.5, 0.8333, 0.155], ["Ga", 0.5, 0.3333, 0.155], ["Ga", 0.6667, 0.6667, 0.155], ["Ga", 0.8333, 1.0, 0.155], ["Ga", 0.6667, 0.1667, 0.155], ["Ga", 0.8333, 0.5, 0.155], ["Ga", 0.0, 0.8333, 0.155], ["Ga", 1.0, 0.3333, 0.155], ["N", 0.0, 0.5, 0.1678], ["N", 0.1667, 0.8333, 0.1678], ["N", 0.0, 0.0, 0.1678], ["N", 0.1667, 0.3333, 0.1678], ["N", 0.3333, 0.6667, 0.1678], ["N", 0.3333, 0.1667, 0.1678], ["N", 0.5, 0.5, 0.1678], ["N", 0.6667, 0.8333, 0.1678], ["N", 0.5, 0.0, 0.1678], ["N", 0.6667, 0.3333, 0.1678], ["N", 0.8333, 0.6667, 0.1678], ["N", 0.8333, 0.1667, 0.1678], ["Ga", 0.0, 0.5, 0.2067], ["Ga", 0.1667, 0.8333, 0.2067], ["Ga", 0.0, 0.0, 0.2067], ["Ga", 0.1667, 0.3333, 0.2067], ["Ga", 0.3333, 0.6667, 0.2067], ["Ga", 0.3333, 0.1667, 0.2067], ["Ga", 0.5, 0.5, 0.2067], ["Ga", 0.6667, 0.8333, 0.2067], ["Ga", 0.5, 0.0, 0.2067], ["Ga", 0.6667, 0.3333, 0.2067], ["Ga", 0.8333, 0.6667, 0.2067], ["Ga", 0.8333, 0.1667, 0.2067], ["N", 0.1667, 0.6667, 0.2194], ["N", 0.3333, 1.0, 0.2194], ["N", 0.1667, 0.1667, 0.2194], ["N", 0.3333, 0.5, 0.2194], ["N", 0.5, 0.8333, 0.2194], ["N", 0.5, 0.3333, 0.2194], ["N", 0.6667, 0.6667, 0.2194], ["N", 0.8333, 1.0, 0.2194], ["N", 0.6667, 0.1667, 0.2194], ["N", 0.8333, 0.5, 0.2194], ["N", 0.0, 0.8333, 0.2194], ["N", 1.0, 0.3333, 0.2194], ["H", 0.3333, 1.0, 0.2397], ["H", 0.1667, 0.1667, 0.2397], ["H", 0.3333, 0.5, 0.2397], ["H", 0.5, 0.8333, 0.2397], ["H", 0.6667, 0.6667, 0.2397], ["H", 0.6667, 0.1667, 0.2397], ["H", 0.8333, 0.5, 0.2397], ["H", 0.0, 0.8333, 0.2397], ["H", 1.0, 0.3333, 0.2397], ["O", 0.9624, 0.9813, 0.964], ["O", 0.2119, 0.6258, 0.888], ["Ba", 0.0994, 0.8609, 0.9358], ["O", 0.1564, 0.5896, 0.6479], ["O", 0.8787, 0.8509, 0.7563], ["O", 0.5306, 0.7676, 0.8616], ["Nb", 0.3036, 0.364, 0.7177], ["O", 0.0258, 0.1306, 0.8616], ["Nb", 0.854, 0.4513, 0.9394], ["O", 0.5187, 0.0224, 0.5935], ["O", 0.5729, 0.7787, 0.7409], ["O", 0.9524, 0.4138, 0.8353], ["O", 0.142, 0.6446, 0.8], ["Nb", 0.4855, 0.8707, 0.6134], ["O", 0.4683, 0.6995, 0.9137], ["O", 0.039, 0.6894, 0.6927], ["O", 0.6719, 0.3746, 0.5977], ["Nb", 0.7587, 0.9128, 0.7446], ["O", 0.0359, 0.7567, 0.6423], ["O", 0.6882, 0.4551, 0.8032], ["O", 0.3674, 0.7024, 0.9628], ["O", 0.6767, 0.3103, 0.7374], ["O", 0.8709, 0.6101, 0.9242], ["Nb", 0.1381, 0.5773, 0.6919], ["Ba", 0.3308, 0.6995, 0.7571], ["O", 0.106, 0.5403, 0.7284], ["O", 0.7938, 0.9847, 0.711], ["O", 0.8451, 0.1565, 0.9644], ["O", 0.7924, 0.5849, 0.8602], ["O", 0.1595, 0.3723, 0.7975], ["Nb", 0.6695, 0.43, 0.8396], ["O", 0.0002, 0.189, 0.9183], ["O", 0.6487, 0.2417, 0.6819], ["Ba", 0.8236, 0.1968, 0.8698], ["O", 0.3699, 0.8664, 0.854], ["O", 0.802, 0.3302, 0.9122], ["O", 0.806, 0.0708, 0.7656], ["Nb", 0.6565, 0.5286, 0.6141], ["O", 0.7837, 0.5173, 0.6442], ["Ba", 0.7068, 0.7075, 0.8951], ["Nb", 0.6221, 0.3459, 0.7055], ["O", 0.6666, 0.8515, 0.9627], ["O", 0.8436, 0.1501, 0.5989], ["O", 0.1416, 0.9601, 0.8838], ["Nb", 0.8828, 0.6589, 0.6694], ["O", 0.4804, 0.7112, 0.8051], ["Nb", 0.0816, 0.0902, 0.8924], ["Nb", 0.0449, 0.4516, 0.8028], ["Nb", 0.5162, 0.8563, 0.9427], ["O", 0.9134, 0.3895, 0.7759], ["O", 0.7507, 0.539, 0.7001], ["Nb", 0.3892, 0.7696, 0.8865], ["O", 0.3247, 0.6874, 0.5976], ["O", 0.0238, 0.9993, 0.5929], ["O", 0.3252, 0.8547, 0.6336], ["Ba", 0.4375, 0.4586, 0.7966], ["O", 0.1608, 0.8281, 0.5923], ["O", 0.6754, 0.007, 0.8264], ["O", 0.3202, 0.746, 0.694], ["O", 0.0122, 0.4691, 0.9593], ["Ba", 0.2708, 0.9421, 0.6742], ["O", 0.4228, 0.2894, 0.7056], ["O", 0.1927, 0.1448, 0.6428], ["O", 0.1821, 0.3101, 0.5959], ["O", 0.1361, 0.2328, 0.7319], ["O", 0.2749, 0.0836, 0.9645], ["Ba", 0.061, 0.1101, 0.7806], ["O", 0.8358, 0.7911, 0.671], ["Ba", 0.4587, 0.2416, 0.9351], ["O", 0.5083, 0.9939, 0.9633], ["O", 0.6987, 0.3739, 0.9635], ["Ba", 0.5639, 0.7557, 0.6872], ["Ba", 0.9313, 0.6365, 0.7515], ["O", 0.18, 0.8625, 0.7609], ["Nb", 0.5072, 0.8505, 0.8282], ["O", 0.6927, 0.9734, 0.9195], ["Ba", 0.0625, 0.696, 0.8534], ["Ba", 0.2428, 0.4528, 0.9315], ["Nb", 0.2626, 0.9448, 0.7925], ["Ba", 0.3149, 0.4876, 0.6342], ["O", 0.7953, 0.6827, 0.5956], ["O", 0.1422, 0.9067, 0.8204], ["O", 0.4104, 0.9013, 0.913], ["Nb", 0.139, 0.7, 0.6192], ["O", 0.424, 0.9278, 0.7994], ["O", 0.6116, 0.8209, 0.5941], ["O", 0.395, 0.4771, 0.7454], ["O", 0.5913, 0.9065, 0.6439], ["O", 0.9945, 0.3988, 0.6814], ["Ba", 0.9011, 0.2621, 0.7237], ["Nb", 0.1877, 0.1483, 0.6071], ["O", 0.3364, 0.1379, 0.7916], ["O", 0.6343, 0.2485, 0.8468], ["Ba", 0.3515, 0.1172, 0.8532], ["O", 0.3451, 0.1608, 0.5924], ["O", 0.4292, 0.4342, 0.9609], ["Nb", 0.8642, 0.0411, 0.9395], ["O", 0.9205, 0.9309, 0.9122], ["O", 0.2879, 0.4757, 0.6916], ["O", 0.4933, 0.4858, 0.5941], ["O", 0.2618, 0.2346, 0.9022], ["Ba", 0.8213, 0.9187, 0.6258], ["O", 0.4915, 0.3993, 0.8447], ["Ba", 0.6628, 0.1936, 0.7893], ["O", 0.0195, 0.5359, 0.5975], ["O", 0.003, 0.6995, 0.9766], ["O", 0.5811, 0.5806, 0.6423], ["Ba", 0.8412, 0.317, 0.6327]]}, "structure_after_r2scan": {"lattice_angstrom": [[9.567, 5.524, 0.0], [-9.567, 5.524, 0.0], [0.0, 0.0, 50.262]], "sites_fractional": [["Ga", 0.0045, 0.5027, 0.5603], ["Ga", 0.1676, 0.8334, 0.5575], ["Ga", 0.9969, 0.9963, 0.5557], ["Ga", 0.1667, 0.3326, 0.5587], ["Ga", 0.334, 0.6701, 0.5595], ["Ga", 0.3392, 0.1665, 0.5559], ["Ga", 0.5, 0.4972, 0.5582], ["Ga", 0.6613, 0.8316, 0.5584], ["Ga", 0.5052, 0.007, 0.5565], ["Ga", 0.6697, 0.3371, 0.5598], ["Ga", 0.8338, 0.6691, 0.5579], ["Ga", 0.8359, 0.1641, 0.5622], ["N", 0.1684, 0.6663, 0.5455], ["N", 0.3346, 0.9987, 0.5446], ["N", 0.1679, 0.1663, 0.5453], ["N", 0.3339, 0.5018, 0.5469], ["N", 0.4977, 0.8349, 0.5451], ["N", 0.5035, 0.3338, 0.5449], ["N", 0.6652, 0.6663, 0.5456], ["N", 0.8302, 0.997, 0.5457], ["N", 0.6739, 0.1734, 0.5462], ["N", 0.838, 0.5035, 0.5467], ["N", 0.0002, 0.8315, 0.5448], ["N", 0.0012, 0.334, 0.547], ["Ga", 0.1668, 0.6659, 0.5069], ["Ga", 0.3335, 0.9993, 0.5061], ["Ga", 0.167, 0.1672, 0.5064], ["Ga", 0.3333, 0.5006, 0.5072], ["Ga", 0.4993, 0.8331, 0.5066], ["Ga", 0.5015, 0.3338, 0.5064], ["Ga", 0.6666, 0.667, 0.5068], ["Ga", 0.832, 0.0001, 0.5069], ["Ga", 0.669, 0.1687, 0.5073], ["Ga", 0.8344, 0.5003, 0.5074], ["Ga", 0.9998, 0.8325, 0.5062], ["Ga", 0.9995, 0.3332, 0.5077], ["N", 0.0, 0.5, 0.4938], ["N", 0.1667, 0.8333, 0.4938], ["N", 0.0, 0.0, 0.4938], ["N", 0.1667, 0.3333, 0.4938], ["N", 0.3333, 0.6667, 0.4938], ["N", 0.3333, 0.1667, 0.4938], ["N", 0.5, 0.5, 0.4938], ["N", 0.6667, 0.8333, 0.4938], ["N", 0.5, 0.0, 0.4938], ["N", 0.6667, 0.3333, 0.4938], ["N", 0.8333, 0.6667, 0.4938], ["N", 0.8333, 0.1667, 0.4938], ["Ga", 0.0, 0.5, 0.4549], ["Ga", 0.1667, 0.8333, 0.4549], ["Ga", 0.0, 0.0, 0.4549], ["Ga", 0.1667, 0.3333, 0.4549], ["Ga", 0.3333, 0.6667, 0.4549], ["Ga", 0.3333, 0.1667, 0.4549], ["Ga", 0.5, 0.5, 0.4549], ["Ga", 0.6667, 0.8333, 0.4549], ["Ga", 0.5, 0.0, 0.4549], ["Ga", 0.6667, 0.3333, 0.4549], ["Ga", 0.8333, 0.6667, 0.4549], ["Ga", 0.8333, 0.1667, 0.4549], ["N", 0.1667, 0.6667, 0.4421], ["N", 0.3333, 1.0, 0.4421], ["N", 0.1667, 0.1667, 0.4421], ["N", 0.3333, 0.5, 0.4421], ["N", 0.5, 0.8333, 0.4421], ["N", 0.5, 0.3333, 0.4421], ["N", 0.6667, 0.6667, 0.4421], ["N", 0.8333, 1.0, 0.4421], ["N", 0.6667, 0.1667, 0.4421], ["N", 0.8333, 0.5, 0.4421], ["N", 0.0, 0.8333, 0.4421], ["N", 1.0, 0.3333, 0.4421], ["Ga", 0.1667, 0.6667, 0.4032], ["Ga", 0.3333, 1.0, 0.4032], ["Ga", 0.1667, 0.1667, 0.4032], ["Ga", 0.3333, 0.5, 0.4032], ["Ga", 0.5, 0.8333, 0.4032], ["Ga", 0.5, 0.3333, 0.4032], ["Ga", 0.6667, 0.6667, 0.4032], ["Ga", 0.8333, 1.0, 0.4032], ["Ga", 0.6667, 0.1667, 0.4032], ["Ga", 0.8333, 0.5, 0.4032], ["Ga", 0.0, 0.8333, 0.4032], ["Ga", 1.0, 0.3333, 0.4032], ["N", 0.0, 0.5, 0.3905], ["N", 0.1667, 0.8333, 0.3905], ["N", 0.0, 0.0, 0.3905], ["N", 0.1667, 0.3333, 0.3905], ["N", 0.3333, 0.6667, 0.3905], ["N", 0.3333, 0.1667, 0.3905], ["N", 0.5, 0.5, 0.3905], ["N", 0.6667, 0.8333, 0.3905], ["N", 0.5, 0.0, 0.3905], ["N", 0.6667, 0.3333, 0.3905], ["N", 0.8333, 0.6667, 0.3905], ["N", 0.8333, 0.1667, 0.3905], ["Ga", 0.0, 0.5, 0.3515], ["Ga", 0.1667, 0.8333, 0.3515], ["Ga", 0.0, 0.0, 0.3515], ["Ga", 0.1667, 0.3333, 0.3515], ["Ga", 0.3333, 0.6667, 0.3515], ["Ga", 0.3333, 0.1667, 0.3515], ["Ga", 0.5, 0.5, 0.3515], ["Ga", 0.6667, 0.8333, 0.3515], ["Ga", 0.5, 0.0, 0.3515], ["Ga", 0.6667, 0.3333, 0.3515], ["Ga", 0.8333, 0.6667, 0.3515], ["Ga", 0.8333, 0.1667, 0.3515], ["N", 0.1667, 0.6667, 0.3388], ["N", 0.3333, 1.0, 0.3388], ["N", 0.1667, 0.1667, 0.3388], ["N", 0.3333, 0.5, 0.3388], ["N", 0.5, 0.8333, 0.3388], ["N", 0.5, 0.3333, 0.3388], ["N", 0.6667, 0.6667, 0.3388], ["N", 0.8333, 1.0, 0.3388], ["N", 0.6667, 0.1667, 0.3388], ["N", 0.8333, 0.5, 0.3388], ["N", 0.0, 0.8333, 0.3388], ["N", 1.0, 0.3333, 0.3388], ["H", 0.3333, 1.0, 0.3185], ["H", 0.1667, 0.1667, 0.3185], ["H", 0.3333, 0.5, 0.3185], ["H", 0.5, 0.8333, 0.3185], ["H", 0.6667, 0.6667, 0.3185], ["H", 0.6667, 0.1667, 0.3185], ["H", 0.8333, 0.5, 0.3185], ["H", 0.0, 0.8333, 0.3185], ["H", 1.0, 0.3333, 0.3185], ["Ga", 0.0036, 0.5065, 0.9967], ["Ga", 0.1484, 0.8227, 0.0013], ["Ga", 0.9936, 0.0015, 0.9999], ["Ga", 0.1678, 0.3356, 0.0067], ["Ga", 0.3387, 0.6736, 0.9995], ["Ga", 0.3216, 0.1521, 0.9981], ["Ga", 0.4911, 0.4871, 0.9944], ["Ga", 0.6677, 0.8323, 0.999], ["Ga", 0.4973, 0.9985, 0.0003], ["Ga", 0.6679, 0.3376, 0.0003], ["Ga", 0.8529, 0.674, 0.0002], ["Ga", 0.8306, 0.1661, 0.0004], ["N", 0.169, 0.6643, 0.0123], ["N", 0.3263, 0.989, 0.0127], ["N", 0.1634, 0.1663, 0.0126], ["N", 0.3367, 0.5043, 0.012], ["N", 0.504, 0.8348, 0.0131], ["N", 0.4931, 0.3248, 0.0111], ["N", 0.6684, 0.66, 0.0085], ["N", 0.8285, 0.9998, 0.0134], ["N", 0.6646, 0.1683, 0.0122], ["N", 0.8369, 0.4994, 0.0129], ["N", 0.9989, 0.8459, 0.0158], ["N", 0.9991, 0.3359, 0.0122], ["Ga", 0.1668, 0.6659, 0.0512], ["Ga", 0.3325, 0.9984, 0.0513], ["Ga", 0.1662, 0.1643, 0.052], ["Ga", 0.3364, 0.503, 0.0517], ["Ga", 0.501, 0.8341, 0.0516], ["Ga", 0.4987, 0.3321, 0.0504], ["Ga", 0.6669, 0.6652, 0.0497], ["Ga", 0.8327, 0.9994, 0.0516], ["Ga", 0.6661, 0.1669, 0.0513], ["Ga", 0.8341, 0.4999, 0.0514], ["Ga", 0.9998, 0.835, 0.0531], ["Ga", 0.9981, 0.3341, 0.0517], ["N", 0.0, 0.5, 0.0644], ["N", 0.1667, 0.8333, 0.0644], ["N", 0.0, 0.0, 0.0644], ["N", 0.1667, 0.3333, 0.0644], ["N", 0.3333, 0.6667, 0.0644], ["N", 0.3333, 0.1667, 0.0644], ["N", 0.5, 0.5, 0.0644], ["N", 0.6667, 0.8333, 0.0644], ["N", 0.5, 0.0, 0.0644], ["N", 0.6667, 0.3333, 0.0644], ["N", 0.8333, 0.6667, 0.0644], ["N", 0.8333, 0.1667, 0.0644], ["Ga", 0.0, 0.5, 0.1033], ["Ga", 0.1667, 0.8333, 0.1033], ["Ga", 0.0, 0.0, 0.1033], ["Ga", 0.1667, 0.3333, 0.1033], ["Ga", 0.3333, 0.6667, 0.1033], ["Ga", 0.3333, 0.1667, 0.1033], ["Ga", 0.5, 0.5, 0.1033], ["Ga", 0.6667, 0.8333, 0.1033], ["Ga", 0.5, 0.0, 0.1033], ["Ga", 0.6667, 0.3333, 0.1033], ["Ga", 0.8333, 0.6667, 0.1033], ["Ga", 0.8333, 0.1667, 0.1033], ["N", 0.1667, 0.6667, 0.1161], ["N", 0.3333, 1.0, 0.1161], ["N", 0.1667, 0.1667, 0.1161], ["N", 0.3333, 0.5, 0.1161], ["N", 0.5, 0.8333, 0.1161], ["N", 0.5, 0.3333, 0.1161], ["N", 0.6667, 0.6667, 0.1161], ["N", 0.8333, 1.0, 0.1161], ["N", 0.6667, 0.1667, 0.1161], ["N", 0.8333, 0.5, 0.1161], ["N", 0.0, 0.8333, 0.1161], ["N", 1.0, 0.3333, 0.1161], ["Ga", 0.1667, 0.6667, 0.155], ["Ga", 0.3333, 1.0, 0.155], ["Ga", 0.1667, 0.1667, 0.155], ["Ga", 0.3333, 0.5, 0.155], ["Ga", 0.5, 0.8333, 0.155], ["Ga", 0.5, 0.3333, 0.155], ["Ga", 0.6667, 0.6667, 0.155], ["Ga", 0.8333, 1.0, 0.155], ["Ga", 0.6667, 0.1667, 0.155], ["Ga", 0.8333, 0.5, 0.155], ["Ga", 0.0, 0.8333, 0.155], ["Ga", 1.0, 0.3333, 0.155], ["N", 0.0, 0.5, 0.1678], ["N", 0.1667, 0.8333, 0.1678], ["N", 0.0, 0.0, 0.1678], ["N", 0.1667, 0.3333, 0.1678], ["N", 0.3333, 0.6667, 0.1678], ["N", 0.3333, 0.1667, 0.1678], ["N", 0.5, 0.5, 0.1678], ["N", 0.6667, 0.8333, 0.1678], ["N", 0.5, 0.0, 0.1678], ["N", 0.6667, 0.3333, 0.1678], ["N", 0.8333, 0.6667, 0.1678], ["N", 0.8333, 0.1667, 0.1678], ["Ga", 0.0, 0.5, 0.2067], ["Ga", 0.1667, 0.8333, 0.2067], ["Ga", 0.0, 0.0, 0.2067], ["Ga", 0.1667, 0.3333, 0.2067], ["Ga", 0.3333, 0.6667, 0.2067], ["Ga", 0.3333, 0.1667, 0.2067], ["Ga", 0.5, 0.5, 0.2067], ["Ga", 0.6667, 0.8333, 0.2067], ["Ga", 0.5, 0.0, 0.2067], ["Ga", 0.6667, 0.3333, 0.2067], ["Ga", 0.8333, 0.6667, 0.2067], ["Ga", 0.8333, 0.1667, 0.2067], ["N", 0.1667, 0.6667, 0.2194], ["N", 0.3333, 1.0, 0.2194], ["N", 0.1667, 0.1667, 0.2194], ["N", 0.3333, 0.5, 0.2194], ["N", 0.5, 0.8333, 0.2194], ["N", 0.5, 0.3333, 0.2194], ["N", 0.6667, 0.6667, 0.2194], ["N", 0.8333, 1.0, 0.2194], ["N", 0.6667, 0.1667, 0.2194], ["N", 0.8333, 0.5, 0.2194], ["N", 0.0, 0.8333, 0.2194], ["N", 1.0, 0.3333, 0.2194], ["H", 0.3333, 1.0, 0.2397], ["H", 0.1667, 0.1667, 0.2397], ["H", 0.3333, 0.5, 0.2397], ["H", 0.5, 0.8333, 0.2397], ["H", 0.6667, 0.6667, 0.2397], ["H", 0.6667, 0.1667, 0.2397], ["H", 0.8333, 0.5, 0.2397], ["H", 0.0, 0.8333, 0.2397], ["H", 1.0, 0.3333, 0.2397], ["O", 0.9584, 0.9836, 0.9637], ["O", 0.2004, 0.6442, 0.8848], ["Ba", 0.0881, 0.863, 0.9347], ["O", 0.1965, 0.5919, 0.6484], ["O", 0.8908, 0.8961, 0.7529], ["O", 0.5197, 0.7851, 0.8603], ["Nb", 0.2795, 0.4054, 0.7206], ["O", 0.0175, 0.1448, 0.8614], ["Nb", 0.85, 0.4553, 0.9399], ["O", 0.5255, 0.0262, 0.5935], ["O", 0.583, 0.8059, 0.7384], ["O", 0.923, 0.4315, 0.8288], ["O", 0.1437, 0.6747, 0.7986], ["Nb", 0.4966, 0.8753, 0.6134], ["O", 0.4548, 0.7048, 0.9124], ["O", 0.0626, 0.7035, 0.697], ["O", 0.6798, 0.3706, 0.5962], ["Nb", 0.7648, 0.9507, 0.7411], ["O", 0.0302, 0.7083, 0.6432], ["O", 0.6631, 0.4677, 0.8032], ["O", 0.3666, 0.7011, 0.9627], ["O", 0.6077, 0.2454, 0.7378], ["O", 0.8629, 0.611, 0.9243], ["Nb", 0.1678, 0.5948, 0.6876], ["Ba", 0.3377, 0.7371, 0.7541], ["O", 0.1534, 0.5136, 0.7223], ["O", 0.793, 0.0185, 0.7072], ["O", 0.8396, 0.158, 0.9641], ["O", 0.7892, 0.6115, 0.8583], ["O", 0.141, 0.3959, 0.7967], ["Nb", 0.6592, 0.4517, 0.8397], ["O", 0.9999, 0.1915, 0.9187], ["O", 0.5395, 0.1943, 0.6822], ["Ba", 0.8269, 0.2271, 0.8675], ["O", 0.3674, 0.8942, 0.8548], ["O", 0.8004, 0.3352, 0.9125], ["O", 0.8036, 0.1034, 0.763], ["Nb", 0.673, 0.5294, 0.6145], ["O", 0.7613, 0.4867, 0.6452], ["Ba", 0.6949, 0.7189, 0.8939], ["Nb", 0.5746, 0.3187, 0.7084], ["O", 0.6631, 0.8531, 0.9621], ["O", 0.8455, 0.1509, 0.5975], ["O", 0.1215, 0.9606, 0.8805], ["Nb", 0.8898, 0.608, 0.6729], ["O", 0.4754, 0.7503, 0.8034], ["Nb", 0.0714, 0.0956, 0.8915], ["Nb", 0.0338, 0.4831, 0.7984], ["Nb", 0.5106, 0.8572, 0.9423], ["O", 0.9157, 0.4388, 0.769], ["O", 0.7524, 0.4842, 0.7035], ["Nb", 0.3789, 0.784, 0.8856], ["O", 0.3351, 0.6887, 0.5973], ["O", 0.0125, 0.9915, 0.5928], ["O", 0.3349, 0.8531, 0.6333], ["Ba", 0.4235, 0.4885, 0.7988], ["O", 0.1586, 0.8181, 0.5936], ["O", 0.6766, 0.0353, 0.827], ["O", 0.3284, 0.7725, 0.6951], ["O", 0.0093, 0.4734, 0.9597], ["Ba", 0.2733, 0.9591, 0.6723], ["O", 0.4103, 0.3372, 0.7116], ["O", 0.1744, 0.1256, 0.6426], ["O", 0.1807, 0.3071, 0.5957], ["O", 0.1193, 0.2521, 0.7319], ["O", 0.2701, 0.0839, 0.9646], ["Ba", 0.0525, 0.1366, 0.7816], ["O", 0.8423, 0.7399, 0.6778], ["Ba", 0.4575, 0.2287, 0.9351], ["O", 0.5033, 0.9947, 0.9633], ["O", 0.6923, 0.3728, 0.9634], ["Ba", 0.5627, 0.7706, 0.686], ["Ba", 0.9488, 0.6975, 0.7449], ["O", 0.2009, 0.896, 0.7582], ["Nb", 0.5046, 0.8827, 0.8283], ["O", 0.6854, 0.9715, 0.9193], ["Ba", 0.0587, 0.7273, 0.8503], ["Ba", 0.2454, 0.4557, 0.9322], ["Nb", 0.2665, 0.9856, 0.7903], ["Ba", 0.3377, 0.4844, 0.6326], ["O", 0.8105, 0.6781, 0.5953], ["O", 0.1323, 0.9365, 0.8159], ["O", 0.403, 0.9098, 0.9137], ["Nb", 0.1491, 0.687, 0.6184], ["O", 0.4257, 0.9761, 0.8021], ["O", 0.6213, 0.824, 0.5944], ["O", 0.3728, 0.5117, 0.7491], ["O", 0.6131, 0.9307, 0.643], ["O", 0.9689, 0.4614, 0.679], ["Ba", 0.8928, 0.2983, 0.7219], ["Nb", 0.1754, 0.1406, 0.6069], ["O", 0.324, 0.1738, 0.7886], ["O", 0.6255, 0.2722, 0.8482], ["Ba", 0.3459, 0.138, 0.854], ["O", 0.3338, 0.1511, 0.593], ["O", 0.4247, 0.4305, 0.9609], ["Nb", 0.8589, 0.0418, 0.9396], ["O", 0.9126, 0.934, 0.9116], ["O", 0.3035, 0.5009, 0.6865], ["O", 0.5043, 0.4779, 0.5946], ["O", 0.259, 0.2281, 0.9001], ["Ba", 0.8225, 0.8888, 0.629], ["O", 0.4849, 0.4263, 0.847], ["Ba", 0.6662, 0.2264, 0.7892], ["O", 0.0329, 0.5263, 0.5972], ["O", 0.0012, 0.7089, 0.9754], ["O", 0.6117, 0.6173, 0.639], ["Ba", 0.7727, 0.2574, 0.6301]]}, "definitions": "The barrier for holes is the channel's valence edge less the insulator's, and that for electrons is the insulator's conduction edge less the channel's. By our own rule, the glass's valence edge passes over one filled level for every 20 anions, which in oxides usually puts it 0.2 to 0.7 eV under the highest, and with nitrogen can put it further. Its conduction edge passes over up to as many empty levels that are spread over fewer than ten atoms.", "run_times": ["r²SCAN and HSE06 on the channel's crystal (4 atoms): 11 s on 16 vCPUs (Intel Xeon).", "melt, quench and vibrations of the glass with PET-MAD, 6 runs (99 atoms): 798 to 854 s each on 4 vCPUs (Intel Xeon).", "r²SCAN relaxation of the glass in the DFT code, 6 runs (99 atoms): 223 to 565 s each on 16 vCPUs (AMD EPYC, Intel Xeon).", "levels of the glass in the DFT code, once with HSE06 and twice with dielectric-dependent PBE0, 6 runs (99 atoms): 381 to 558 s each on 16 vCPUs (AMD EPYC, Intel Xeon).", "melt and quench of the insulator on the channel with PET-MAD, 10 runs (276 atoms): 1,013 to 7,109 s each on 16 vCPUs (AMD EPYC).", "r²SCAN relaxation of the stack in the DFT code, 10 runs (366 atoms): 547 to 914 s each on 16 vCPUs (AMD EPYC)."]}